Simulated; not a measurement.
{"formula": "C14H38N8NiO12", "space_group": "P-1", "property": "Bader charges", "method": {"name": "r²SCAN+rVV10, with Bader's analysis of the density", "program": "our DFT code", "known_error": "In our tests on over 100 crystals, our DFT code's and VASP's mean charges of an element differed by 0.01 e in the median, and by about 0.3 e at most, in perchlorates, where our DFT code's match a calculation with all the electrons."}, "notes": ["Sites are numbered by element in the order of the structure's list, and are given only where an element's atoms differ by 0.05 e or more.", "A Bader charge is not an oxidation state: in a salt it's usually smaller, and in an alloy it also counts how the atoms share the space.", "Our own script averages the atoms' charges, and gives any maximum of the density on a bond between two like atoms of a non-metal or metalloid to those atoms.", "The remaining notes are on the crystal's structure and ground state.", "Without a U, the gap in r²SCAN+rVV10 of a compound with moments on an open d shell can be several times too narrow.", "r²SCAN+rVV10 can choose the wrong magnetic order, or give one to a crystal that really has none."], "caution": "The crystal's structure or ground state is in some doubt; see the notes after the results.", "structure": {"cell": {"a": 6.573, "b": 8.609, "c": 10.745, "alpha": 82.31, "beta": 80.18, "gamma": 76.98}, "sites": [["N", "2i", 0.0647, 0.7548, 0.0551], ["N", "2i", 0.1312, 0.0397, 0.1537], ["N", "2i", 0.2819, 0.9602, 0.8744], ["N", "2i", 0.311, 0.3749, 0.1722], ["H", "2i", -0.0013, 0.8721, 0.666], ["H", "2i", 0.0759, 0.7475, 0.8015], ["H", "2i", 0.142, 0.6433, 0.3311], ["H", "2i", 0.102, 0.5752, 0.6341], ["H", "2i", 0.1429, 0.2346, 0.5225], ["H", "2i", 0.1917, 0.7848, 0.3941], ["H", "2i", 0.1942, 0.9329, 0.1996], ["H", "2i", 0.2022, 0.0641, 0.6979], ["H", "2i", 0.2482, 0.1027, 0.1283], ["H", "2i", 0.246, 0.3037, 0.7353], ["H", "2i", 0.2752, 0.292, 0.3943], ["H", "2i", 0.3168, 0.4755, 0.5322], ["H", "2i", 0.3265, 1.0047, 0.4288], ["H", "2i", 0.3562, 0.0528, 0.8705], ["H", "2i", 0.3697, 0.873, 0.6918], ["H", "2i", 0.3817, 0.8601, 0.9069], ["H", "2i", 0.3532, 0.6263, 0.618], ["H", "2i", 0.4933, 0.8491, 0.4562], ["H", "2i", 0.4997, 0.3489, 0.7167], ["Ni", "1a", 0, 0, 0], ["C", "2i", 0.0421, 0.8716, 0.7601], ["C", "2i", 0.1561, 0.6227, 0.0591], ["C", "2i", 0.2353, 0.9446, 0.7477], ["C", "2i", 0.2648, 0.4612, 0.0645], ["C", "2i", 0.2717, 0.5279, 0.6223], ["C", "2i", 0.3319, 0.3791, 0.9485], ["C", "2i", 0.3313, 0.4006, 0.7274], ["O", "2i", 0.0783, 0.742, 0.37], ["O", "2i", 0.257, 0.4429, 0.2746], ["O", "2i", 0.2773, 0.2057, 0.4651], ["O", "2i", 0.2741, 0.474, 0.8465], ["O", "2i", 0.3694, 0.8915, 0.4132], ["O", "2i", 0.4299, 0.2409, 0.9457]], "relaxed_in": "r²SCAN+rVV10", "starting_structure": "a measured one from the Crystallography Open Database"}, "values": {"mean_charges_e": {"N": -0.98, "H": 0.31, "Ni": 1.24, "C": 0.62, "O": -1.15}, "charges_of_unlike_sites_e": {"N1": -1.32, "N2": -1.11, "N3": -1.14, "N4": -0.35, "H1": 0.03, "H2": 0.04, "H3": 0.62, "H4": 0.04, "H5": 0.64, "H6": 0.64, "H7": 0.42, "H8": 0.05, "H9": 0.41, "H10": 0.05, "H11": 0.63, "H12": 0.04, "H13": 0.63, "H14": 0.43, "H15": 0.03, "H16": 0.43, "H17": 0.02, "H18": 0.63, "H19": 0.06, "C1": 0.33, "C2": 0.95, "C3": 0.34, "C4": 0.64, "C5": -0.01, "C6": 1.66, "C7": 0.42, "O1": -1.27, "O2": -0.65, "O3": -1.29, "O4": -1.15, "O5": -1.27, "O6": -1.24}, "mean_basin_volumes_Å3": {"N": 13.7, "H": 4.1, "Ni": 9.0, "C": 7.7, "O": 16.5}}, "ground_state": {"method": "r²SCAN+rVV10", "program": "our DFT code", "energy_above_hull_meV_per_atom": 184, "magnetic_order": "ferromagnetic", "kind_of_order_is_decided_in_this_method": false}, "notes_on_the_results": {"notes": ["The remaining notes are on the crystal's structure and ground state.", "Its volume ends 7% smaller than in the measured structure from which it began. The calculation leaves out thermal and zero-point expansion.", "The magnetic order is undecided, since the lowest states are too close to rank with confidence."]}, "run_times": {"this_property": ["Our DFT code, r²SCAN+rVV10 single point with Bader charges (73 atoms, 72 k-points, spin-polarised): 4.2 min on 16 vCPUs (Intel Xeon)."]}}